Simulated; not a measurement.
{"formula": "SrHfSi3O9", "space_group": "P-6c2", "property": "point defect", "of": {"defect": "O vacancy", "site": ["O", "6k", 0.419, 0.2912, 0.25]}, "method": {"name": "HSE06 supercell at one k-point, with the atoms held where r²SCAN left them after a search in PBEsol, and corrected for its size", "program": "VASP 6.6.1, with our DFT code for the band gap and the permittivities, and pydefect 0.10.1 for the correction", "known_error": "Seven anion vacancies' levels were 0.5 eV from measured ones on average."}, "notes": ["VASP then ran HSE06 on three of the defect's structures and on the perfect cell, with the atoms held. Those are the states that were stable in r²SCAN or might become so, and the hybrid hasn't tested any other charge. The valence-band top is the perfect cell's highest level, moved by r²SCAN's step from its k-point to the true top, and the gap of 6.5 eV is HSE06's by our DFT code. These values leave out spin–orbit coupling, which hardly changes the ground state's gap.", "Only the nearest neighbours are listed, so longer bonds may be left out.", "The remaining notes are on the crystal's structure and ground state.", "The gap in r²SCAN is typically 20 to 30% too narrow, by our tests."], "caution": "Some of these results are doubtful; see the notes after them.", "values": {"host_band_gap_eV": 6.54, "stable_charges": [2, 0], "further_charges_may_be_stable": true, "transition_levels": [{"charges": "+2/0", "above_valence_band_eV": 2.65, "below_conduction_band_eV": 3.9}]}, "structure": {"cell": {"a": 6.622, "c": 10.036}, "sites": [["Sr", "2a", 0, 0, 0], ["Hf", "2c", "1/3", "2/3", 0], ["Si", "6k", 0.4333, 0.052, 0.25], ["O", "6k", 0.419, 0.2912, 0.25], ["O", "12l", 0.0877, 0.394, 0.1157]], "relaxed_in": "r²SCAN", "starting_structure": "a guess, made by putting other elements into another crystal's structure, and relaxing or resizing it with learned potentials"}, "ground_state": {"method": "r²SCAN", "program": "our DFT code", "energy_above_hull_meV_per_atom": 2, "magnetic_order": "none"}, "notes_on_the_results": {"notes": ["Charges from +2 to 0 were calculated, in a supercell of 84 atoms whose images lie 10.0 Å apart. There, at one mean-value k-point, away from Γ, VASP relaxed nine defect structures with PBEsol, and then, with r²SCAN, the best at each charge that the defect held. A relaxation stops, often at its first step in the second functional, once it is predicted to gain under 4 meV more in the first or 8 meV in the second, and that gain is counted. One that runs out of steps may have up to 50 meV left. The size correction (after Kumagai and Oba) uses a static permittivity of 8.3. Of two sites it is on the one that is lowest at a charge of +2, by 0.51 eV in PBEsol. Its other charges were started only there, and on another site its levels may differ.", "As the Fermi level rises through the gap, the defect's charge goes from +2 to 0. (+2/0) lies 2.65 eV above the valence-band top and 3.90 eV below the conduction-band bottom. It takes more than one electron at once (negative U), and there the charge +1 lies 0.51 eV higher. No negative state was found to be stable in the gap.", "Counting from the valence-band top, the study from r²SCAN's energies, in the same gap, has (+2/0) at 2.59 eV.", "At a charge of +2, one Si atom nearby moves 1.0 Å away from the site, and then has 4 O at 1.59 to 1.75 Å. At a charge of 0, its 2 nearest Si (at first 1.63 Å away) move about 0.25 Å inwards.", "No run was made at a negative charge, since the search stops where PBEsol shows no level of the defect's own for more electrons, so such a state isn't ruled out.", "HSE06 often makes so wide a gap too narrow, by a few tenths of an eV or, in the widest, by over 2 eV, so levels may lie further from one edge or both than is given, and one just inside the true gap may be missed."]}, "run_times": {"this_property": ["Our DFT code, r²SCAN single point (28 atoms, 48 k-points): 16 s on 4 vCPUs (Intel Xeon).", "Our DFT code, HSE06 single point with band energies (28 atoms, 18 k-points, bands at 1 k-point): 89 s on 16 vCPUs (Intel Xeon).", "Our DFT code, r²SCAN single point with band energies (28 atoms, 75 k-points, bands at 4 k-points): 23 s on 4 vCPUs (Intel Xeon).", "Our DFT code, r²SCAN DFPT Γ-point phonons, permittivity and Born charges with their ground state (28 atoms, 48 k-points, further k-points of its own for the field's response): 80 s on 16 vCPUs (AMD EPYC).", "pydefect, finite-size charge corrections, 9 runs: 2 to 3 s each on 4 vCPUs, summing to 20 s.", "Its runs, timed or not, include those on the perfect crystal, and the semilocal search for the defect's structures."]}}